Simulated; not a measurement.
{"formula": "Fr2AgAmBr6", "space_group": "Fm-3m", "property": "orbital make-up of the electronic states", "method": {"name": "r²SCAN+rVV10, with Löwdin's projections of the states", "program": "our DFT code", "known_error": "In our tests on 61 crystals, our DFT code and VASP agreed within 0.05 eV on a centre and 1 point on a share nine times in ten, but another choice of orbitals often changes a share by 10 to 60% of itself, and typically moves a centre by 0.1 eV, or by 0.3 for an early metal's d and 0.7 for a metal's p."}, "notes": ["Our DFT code projects the states on free atoms' orbitals, made orthogonal by Löwdin's method, and our own script averages over energy, so counts and shares are approximate.", "A shell's centre is the mean energy of the middle 80% of its filled states, over all its element's atoms, and its marks are the means around their 10% and 90% points. Its count includes its share of the bonds, so a formally empty shell has one too.", "Energies are from the valence-band top, and states are counted down to −12 eV, or −17 for Am 6d and Br 4p. A shell may have gaps between its marks, so its centre is a mean and needn't be a level. Weight in a distant band can pull a mark far out, and the centre too.", "In reality the 5f states of Am are much changed by spin–orbit coupling and by correlation, which are left out, so their figures are only a rough guide.", "The shares of the highest filled and the lowest empty state are means over any states that are degenerate with them. Those within 0.3 eV can differ, since a flatter band nearby can outweigh that state.", "The rest of the states lies in shells that aren't named, such as most elements' outer s, or in no orbital, as between the atoms. Most metals' empty p shells aren't projected on, so their neighbours' counts and shares take in part of that weight.", "The d shell of Am is wide enough to take in part of the neighbours' states, so its weight in the filled states can be too high.", "These states are calculated without spin–orbit coupling, which would split Br 4p.", "The remaining notes are on the crystal's structure and ground state.", "Nearly all the compounds of Am and Fr from which the hull is built are copies of like elements' compounds, so a missing competing phase is likelier than usual.", "A partly filled 5f shell has several states in r²SCAN, and a calculation can end in one that is up to 0.1 eV per atom above the lowest, with another gap and another ranking of the magnetic orders. In our tests against measurement, r²SCAN bound trivalent americium too weakly, by about 0.8 eV for each Am atom, and tetravalent by 0.4. So it can make americium divalent where it really isn't.", "The ground state's moments on americium are the spins alone, without the orbital moments that spin–orbit coupling brings. In trivalent americium, the usual kind, the orbital moment cancels the spin, so americium may really have no moment.", "r²SCAN puts the filled 5f levels of americium too high and the empty ones too low, so the real gap may be much wider than r²SCAN's, as it was by 1.5 to 2 eV in our tests of three dioxides.", "r²SCAN+rVV10 can choose the wrong magnetic order, or give one to a crystal that really has none."], "caution": "The crystal's structure or ground state is in some doubt; see the notes after the results.", "structure": {"cell": {"a": 11.298}, "sites": [["Fr", "8c", 0.25, 0.25, 0.25], ["Ag", "4a", 0, 0, 0], ["Am", "4b", 0.5, 0.5, 0.5], ["Br", "24e", 0.2485, 0, 0]], "relaxed_in": "r²SCAN+rVV10", "starting_structure": "a guess, made by putting other elements into another crystal's structure, with its cell estimated from like compounds, by learned potentials and a fit to DFT's volumes"}, "values": {"filled_shells": {"Ag 4d": {"electrons_per_atom": 9.9, "centre_eV": -2.54, "lower_mark_eV": -3.8, "upper_mark_eV": -1.0}, "Am 6d": {"electrons_per_atom": 2.0, "centre_eV": null, "lower_mark_eV": null, "upper_mark_eV": -1.9}, "Am 5f": {"electrons_per_atom": 6.3, "centre_eV": -0.85, "lower_mark_eV": -2.1, "upper_mark_eV": -0.2}, "Br 4p": {"electrons_per_atom": 5.5, "centre_eV": -2.35, "lower_mark_eV": -3.8, "upper_mark_eV": -1.3}}, "shares_within_0.3_eV_of_the_valence_band_top_percent": {"Am 5f": 58, "Br 4p": 31, "Ag 4d": 9, "the rest": 2}, "shares_within_0.3_eV_of_the_conduction_band_bottom_percent": {"Am 5f": 78, "Br 4p": 17, "Ag 4d": 2, "the rest": 2}, "shares_of_the_highest_filled_state_percent": {"Am 5f": 47, "Br 4p": 40, "Ag 4d": 11, "the rest": 1}, "shares_of_the_lowest_empty_state_percent": {"Am 5f": 89, "Br 4p": 8, "the rest": 3}}, "ground_state": {"method": "r²SCAN+rVV10", "program": "our DFT code", "energy_above_hull_meV_per_atom": 0, "magnetic_order": "antiferromagnetic"}, "notes_on_the_results": {"notes": ["Part of Am 6d lies far down, among the s bands, which pull its lower mark down to −14.6 eV, and can pull its centre too, which comes out at −5.17 eV, so neither is given as a value.", "The remaining notes are on the crystal's structure and ground state.", "A distortion to a lower symmetry strains the crystal by up to 1.0% and shifts atoms by up to 0.02 Å, which is averaged out in the structure that is given."]}, "run_times": {"this_property": ["Our DFT code, r²SCAN+rVV10 single point with density of states (20 atoms, 5×5×5 k-mesh, 9×9×9 k-mesh for the density of states, spin-polarised): 9.6 min on 16 vCPUs (Intel Xeon)."]}}